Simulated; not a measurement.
{"formula": "Mg2MoCo5B2", "space_group": "P4/mbm", "property": "plasma frequency and Fermi velocity", "method": {"name": "r²SCAN", "program": "The DFT code and BoltzTraP2 26.3.1", "known_error": "In our tests on 28 metals, its plasma frequencies missed the measured ones by 13% in the median and were mostly too high, most of all in the magnets Fe and FeSn, at 1.7 and 2.6 times the measured."}, "notes": ["BoltzTraP2 interpolated the bands from 961 irreducible k-points. The sums over the Fermi surface are at 300 K, without spin–orbit coupling. The plasma frequency is Drude's, unscreened. All electrons are taken to have one mean free path λ, which isn't calculated. Correlations that make electrons heavier are left out.", "These are the figures of the magnetic order that is given, and can change much with that order.", "The remaining notes are on the crystal's structure and ground state.", "r²SCAN puts the magnetic metals Cr, Fe and Co too low in energy beside many of their compounds, so one that has been made can seem unstable, most of all where that element is among its competing phases.", "r²SCAN can give a metal moments that are too large, or that the real one lacks, and can choose the wrong order."], "values": {"plasma_frequency_eV": 2.06, "rms_fermi_velocity_1e5_m_per_s": 2.26, "resistivity_times_mean_free_path_1e-16_ohm_m2": 28.6, "lowest_plasma_frequency_eV": 1.3, "highest_plasma_frequency_eV": 3.05, "resistivity_times_mean_free_path_along_best_axis_1e-16_ohm_m2": 13.8, "resistivity_times_mean_free_path_along_worst_axis_1e-16_ohm_m2": 61.9, "spin_polarisation_of_current_percent": 24}, "structure": {"cell": {"a": 8.827, "c": 2.819}, "sites": [["Mg", "4g", 0.1776, 0.6776, 0], ["Mo", "2a", 0, 0, 0], ["Co", "2c", 0, 0.5, 0.5], ["Co", "8j", 0.0684, 0.2242, 0.5], ["B", "4g", 0.3823, 0.8823, 0]], "relaxed_in": "r²SCAN", "starting_structure": "a calculated one from the Alexandria database"}, "ground_state": {"method": "r²SCAN", "program": "dft", "energy_above_hull_meV_per_atom": 125, "magnetic_order": "ferrimagnetic", "kind_of_order_is_decided_in_this_method": false}, "notes_on_the_results": {"notes": ["The plasma frequency is 1.30 eV in the ab plane and 3.05 along c, with a root mean square of 2.06.", "The resistivity times λ is 61.9 × 10⁻¹⁶ Ω m² in the ab plane and 13.8 along c, with a harmonic mean of 28.6.", "The mean plasma frequency is 1.62 eV for the majority spin and 1.27 eV for the minority spin, which add in squares. In these sums the two spins have 0.20 and 0.15 states per eV and atom, with root-mean-square velocities of 2.37 and 2.09 × 10⁵ m/s. With one relaxation time, the current's spin polarisation is 24%, in favour of the majority spin."]}, "run_times": {"this_property": ["r²SCAN single point with band energies, 9 runs (20 atoms, 384 k-points, spin-polarised): from 27 s (bands at 140 k-points) to 1.9 min (bands at 320 k-points) on 16 vCPUs, summing to 11 min.", "BoltzTraP2, band interpolation and Boltzmann transport, 4 runs (20 atoms, 20 bands): from 4 s (55 irreducible k-points) to 10 s (961 irreducible k-points) on 4 vCPUs (AMD EPYC), summing to 23 s.", "Together these used 3.0 vCPU-hours."]}}